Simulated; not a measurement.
{"formula": "Y3Rh7Pd2", "space_group": "R-3m", "property": "optical response and colour of a metal", "method": {"name": "r²SCAN", "program": "dft", "known_error": "In our tests on 21 metals, its reflectance near 633 nm missed the measured one by 4 percentage points in the median, but by 19 to 28 in copper, TiN and AuAl₂, and in an earlier test by 38 in VN."}, "notes": ["The spectrum is that of independent particles, without local fields or spin–orbit coupling. The free electrons' damping isn't calculated, but taken as 0.1 eV. The transitions between bands are smeared by 0.1 eV, and their lifetimes, which would smooth peaks and dips, are left out.", "A reflectance is a flat surface's at normal incidence, and the colour is that of its mirror reflection in daylight. They and ε are means over polarisations. The film is free-standing and has that mean ε, and the sunlight is AM1.5G. The sphere is far smaller than the wavelength, and a value for a range is a mean over photon energy.", "The lowest plasmon is taken as the first energy at which ε₁ rises through zero with an ε₂ under 2, or under 5 if that zero is sharp. The strongest peak of energy loss can lie far higher. Over 8 eV ε₁ often grazes zero, so the plasmon can be many eV wide, and another zero could have counted. Its energy hasn't been tested against measurement."], "structure": {"cell": {"a": 5.234, "c": 26.204}, "sites": [["Y", "3a", 0, 0, 0], ["Y", "6c", 0, 0, 0.1394], ["Rh", "3b", 0, 0, 0.5], ["Rh", "18h", 0.1654, 0.8346, 0.2488], ["Pd", "6c", 0, 0, 0.3333]], "relaxed_in": "r²SCAN", "starting_structure": "a guess, made by putting other elements into a known structure and scaling its cell"}, "values": {"unscreened_plasma_energy_of_free_electrons_eV": 3.6, "least_unscreened_plasma_energy_over_polarisations_eV": 2.91, "polarisation_of_plasmon_and_onset": "across c", "lowest_plasmon_eV": 9.93, "interband_onset_eV": null, "reflectance_percent": {"450 nm": 58, "550 nm": 64, "633 nm": 66, "650 nm": 66}, "permittivity_at_633_nm": {"ε1": -10, "ε2": 26}, "interband_ε2": {"0.5 eV": 98, "0.75 eV": 76, "1 eV": 60, "1.25 eV": 50, "1.5 eV": 37, "2 eV": 25, "3 eV": 16, "5 eV": 6.7}, "plasmonic_quality_−ε1/ε2_at_633_nm": 0.39, "colour_CIELAB": {"L*": 84, "a*": 0, "b*": 4, "C*": 4}, "sunlight_absorbed_by_an_opaque_piece_percent": 33, "daylight_through_a_10_nm_film_percent": 19, "width_of_hyperbolic_range_eV": 0.0, "absorption_of_a_small_sphere_in_water_um2_per_um3": {"400 to 700 nm": 13, "700 to 1350 nm": 3.4}, "mean_interband_ε2_from_800_to_2500_nm": 62}, "ground_state": {"method": "r²SCAN", "program": "dft", "energy_above_hull_meV_per_atom": 29, "magnetic_order": "none"}, "notes_on_the_results": {"notes": ["The free electrons' plasma energy is 3.60 eV (3.9 across c and 2.9 along c). The plasmon is given for light polarised across c, where the crystal conducts best. With the transitions between bands, the lowest plasmon lies at 9.93 eV, where that polarisation's ε₁ rises through zero and ε₂, with the free electrons' part, is 1.1.", "For light polarised across c, the ε₂ of the transitions between bands is already over 1 at 0.3 eV, the lowest energy that is looked at, so no onset is given. A clear window, in which it stays under 1 just above the plasmon, is looked for only where the plasmon lies under 5 eV.", "At 633 nm, depending on the polarisation, it reflects 62% across c and 72% along c, a contrast of 9 points by the unrounded values.", "The absorption of a small sphere of it in water has no strong, clear peak between 0.5 and 5 eV, but rises to 80 μm² per μm³ by 5 eV. The sphere's plasmon needs ε₁ near −3.5 and a small ε₂.", "From 0.49 eV to 0.97 eV, ε₁ is negative for one polarisation and positive for another. But to count as hyperbolic it has to be larger in size than ε₂ in both, and no such range is 0.05 eV wide. Within that stretch it comes nearest at 0.65 eV, where ε is −28 + 89i across c and 23 + 84i along c."]}, "run_times": {"this_property": ["r²SCAN single point with independent-particle optics (12 atoms, 338 k-points, 169-point k-mesh for the optics, 218 bands, k·p interpolation between the k-points): 3.4 min on 4 vCPUs (Intel Xeon)."]}}